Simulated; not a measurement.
{"formula": "KAgMnI4", "space_group": "I-4", "property": "Bader charges", "method": {"name": "r²SCAN+U+rVV10 (U = 1.7 eV on Mn), with Bader's analysis of the density", "program": "our DFT code", "known_error": "In our tests on over 100 crystals, our DFT code's and VASP's mean charges of an element differed by 0.01 e in the median, and by about 0.3 e at most, in perchlorates, where our DFT code's match a calculation with all the electrons."}, "notes": ["A Bader charge is not an oxidation state: in a salt it's usually smaller, and in an alloy it also counts how the atoms share the space.", "Our own script averages the atoms' charges, and gives any maximum of the density on a bond between two like atoms of a non-metal or metalloid to those atoms.", "The values leave out spin–orbit coupling.", "The remaining notes are on the crystal's structure and ground state.", "In our tests on five chlorides and bromides, the gap in r²SCAN with a U was up to 1.5 eV too narrow.", "With spin–orbit coupling a gap in r²SCAN+U+rVV10 is usually too narrow, so it needn't be nearer the real one than the gap without.", "r²SCAN+U+rVV10 can choose the wrong magnetic order, or give one to a crystal that really has none."], "caution": "The crystal's structure or ground state is in some doubt; see the notes after the results.", "values": {"mean_charges_e": {"K": 0.84, "Ag": 0.33, "Mn": 1.17, "I": -0.59}, "mean_basin_volumes_Å3": {"K": 22.6, "Ag": 23.4, "Mn": 18.1, "I": 50.2}}, "structure": {"cell": {"a": 7.829, "c": 8.902}, "sites": [["K", "2a", 0, 0, 0], ["Ag", "2b", 0, 0, 0.5], ["Mn", "2c", 0, 0.5, 0.25], ["I", "8g", 0.2049, 0.2283, 0.3338]], "relaxed_in": "r²SCAN+U+rVV10 (U = 1.7 eV on Mn)", "starting_structure": "a calculated one from the Alexandria database"}, "ground_state": {"method": "r²SCAN+U+rVV10", "program": "our DFT code", "energy_above_hull_meV_per_atom": 63, "magnetic_order": "antiferromagnetic"}, "notes_on_the_results": {"notes": ["The basins leave out 3% of the cell, where the density is under 0.001 electrons per bohr³.", "The remaining notes are on the crystal's structure and ground state.", "The crystal's relaxation moved far from the starting structure.", "The spins lie 7.1 Å or more apart and hardly couple, so they would be paramagnetic at all but the lowest temperatures."]}, "run_times": {"this_property": ["Our DFT code, r²SCAN+U+rVV10 single point with Bader charges (14 atoms, 96 k-points, spin-polarised): 1.7 min on 16 vCPUs (Intel Xeon)."]}}